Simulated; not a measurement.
{"formula": "KSnO(PO4)", "space_group": "Pna2_1", "property": "point defect", "of": {"defect": "Cl on O's site", "site": ["O", "4a", 0.2357, 0.5352, 0.6781]}, "method": {"name": "HSE06 supercell at one k-point, with the atoms held where r²SCAN left them after a search in PBEsol, and corrected for its size", "program": "VASP 6.6.1, with our DFT code for the band gap and the permittivities, and pydefect 0.10.1 for the correction"}, "notes": ["The remaining notes are on the crystal's structure and ground state.", "The gap in r²SCAN is typically 20 to 30% too narrow, by our tests."], "caution": "Some of these results are doubtful; see the notes after them.", "structure": {"cell": {"a": 13.192, "b": 6.553, "c": 10.789}, "sites": [["K", "4a", 0.1099, 0.1955, 0], ["K", "4a", 0.1271, 0.7757, 0.2575], ["Sn", "4a", 0.1271, 0.4978, 0.5536], ["Sn", "4a", 0.2482, 0.7548, 0.8029], ["P", "4a", 0.0009, 0.6575, 0.8035], ["P", "4a", 0.1762, 0.0012, 0.5508], ["O", "4a", 0.0133, 0.4884, 0.4151], ["O", "4a", 0.0135, 0.5212, 0.6868], ["O", "4a", 0.0923, 0.206, 0.2823], ["O", "4a", 0.0924, 0.7971, 0.8254], ["O", "4a", 0.1059, 0.8164, 0.529], ["O", "4a", 0.1073, 0.1859, 0.5739], ["O", "4a", 0.2282, 0.4847, 0.4168], ["O", "4a", 0.2357, 0.5352, 0.6781], ["O", "4a", 0.245, 0.0276, 0.4364], ["O", "4a", 0.2495, 0.9685, 0.6598]], "relaxed_in": "r²SCAN", "starting_structure": "a calculated one from the Materials Project"}, "values": {"host_band_gap_eV": 5.18, "stable_charges": [1, -1], "further_charges_may_be_stable": true, "transition_levels": [{"charges": "+1/-1", "above_valence_band_eV": 4.2, "below_conduction_band_eV": 0.98}]}, "ground_state": {"method": "r²SCAN", "program": "our DFT code", "energy_above_hull_meV_per_atom": 0, "magnetic_order": "none"}, "notes_on_the_results": {"notes": ["Charges from +1 to −3 were calculated, in a supercell of 128 atoms whose images lie 12.6 Å apart. There, at one mean-value k-point, away from Γ, VASP relaxed 20 defect structures with PBEsol, and then, with r²SCAN, the best at each charge that the defect held. A relaxation stops, often at its first step in the second functional, once it is predicted to gain under 4 meV more in the first or 8 meV in the second, and that gain is counted. One that runs out of steps may have up to 50 meV left. The size correction (after Kumagai and Oba) uses a static permittivity of 6.8 to 8.5 by axis. Of three sites it is on the one that is lowest at a charge of +1, by 1.18 and 1.63 eV in PBEsol. Its other charges were started only there, and on another site its levels may differ. Of the ten sites that O has, only three were calculated.", "VASP then ran HSE06 on five of the defect's structures and on the perfect cell, with the atoms held. Those are the states that were stable in r²SCAN or might become so, and the hybrid hasn't tested any other charge. The valence-band top is the perfect cell's highest level, moved by r²SCAN's step from its k-point to the true top, and the gap of 5.2 eV is HSE06's by our DFT code. These values leave out spin–orbit coupling, which hardly changes the ground state's gap.", "The study in r²SCAN has these doubts. At a charge of 0 the electron is loosely trapped. In our tests such ones came out up to 1.1 eV deeper than in HSE06, so that charge's energy and levels aren't settled. A charge more negative than −1 would be unusual for this defect, and isn't counted. Its last electrons may be trapped on the host's atoms beside it. Whether a charge more negative than −1 is stable isn't known, since that turns on an energy that this method can't give. The hybrid ran only on its structures, so a level beside a charge of −2 isn't settled here either.", "As the Fermi level rises through the gap, the defect's charge seems to go from +1 to −1, then −2, then −3. (+1/−1) lies 4.20 eV above the valence-band top and 0.98 eV below the conduction-band bottom. It takes more than one electron at once (negative U), and there the charge 0 lies 0.22 eV higher. (−1/−2) isn't settled, and came out 5.09 eV above the valence-band top and 0.09 eV below the conduction-band bottom. (−2/−3) isn't settled, and came out 5.12 eV above the valence-band top and 0.06 eV below the conduction-band bottom.", "Counting from the valence-band top, the study from r²SCAN's energies, in the same gap, has (+1/0) at 3.60 eV; (0/−1) unsettled at 4.61 eV; (−1/−2) at 5.12 eV. That study's energy at a charge of 0 isn't plain r²SCAN's, whose self-interaction tends to spread a carrier. The trapped electron's energy is taken from its orbital, as calculated in the same structure without that carrier. Not all of that study's levels are settled.", "At a charge of +1, it has 2 Sn at 2.50 Å, 2 O at 2.87 to 2.92 Å and 2 K at 3.00 to 3.46 Å, where O had 2 Sn at 1.98 Å, 2 K at 2.63 to 2.99 Å and 2 O at 2.77 to 2.80 Å, and lies 0.7 Å off the site, and one K atom has moved 1.2 Å away from the defect's site. At a charge of −1, it has 2 K at 2.75 to 2.97 Å, 1 Sn at 2.78 Å, 6 O at 2.92 to 3.26 Å and 1 P at 3.24 Å, where O had 2 Sn at 1.98 Å, 2 K at 2.63 to 2.99 Å and 3 O at 2.77 to 3.06 Å (of which 1 Sn is now 3.62 Å away), and lies 2.1 Å off the site, and one K atom has moved 1.6 Å away from the defect's site. At a charge of −2, with one unpaired electron and 57% of the atoms' spin on two Sn, it has 2 K at 2.76 to 2.91 Å, 1 Sn at 2.88 Å, 6 O at 2.93 to 3.34 Å and 1 P at 3.27 Å, where O had 2 Sn at 1.98 Å, 2 K at 2.63 to 2.99 Å and 2 O at 2.77 to 2.84 Å (of which 1 Sn is now 3.75 Å away), and lies 2.2 Å off the site, and one K atom has moved 1.6 Å away from the defect's site. At a charge of −3, it has 2 K at 2.73 to 2.90 Å, 5 O at 2.96 to 3.27 Å and 1 Sn at 3.00 Å, where O had 2 Sn at 1.98 Å, 2 K at 2.63 to 2.99 Å and 1 O at 2.84 Å (of which 1 Sn is now 3.93 Å away), and lies 2.3 Å off the site, and one K atom has moved 1.4 Å away from the defect's site.", "With self-interaction taken out, the study in r²SCAN traps an electron 1.59 eV from the conduction-band bottom, at a charge of 0. Methods can differ by half an eV or more on such a carrier, even on one structure.", "That near the conduction-band bottom, and at so high a charge, (−1/−2) and (−2/−3) may not lie in the gap at all, given the error of the correction for the cell's size.", "At a charge of −1, −2 and −3 it has moved so far that it is really an interstitial beside a vacancy. Only the nearest neighbours are listed, so longer bonds may be left out.", "HSE06 often makes so wide a gap too narrow, by a few tenths of an eV or, in the widest, by over 2 eV, so levels may lie further from one edge or both than is given, and one just inside the true gap may be missed."], "on_the_method": {"known_error": "Twenty donors' levels were 0.13 eV from measured ones on average, but the eight deeper than 0.1 eV were 0.3 off and the worst 1.2."}}, "run_times": {"this_property": ["Our DFT code, r²SCAN single point (64 atoms, 12 k-points): 13 s on 16 vCPUs (Intel Xeon).", "Our DFT code, HSE06 single point (64 atoms, 8 k-points): 2.7 min on 32 vCPUs (Intel Xeon).", "Our DFT code, r²SCAN single point with band energies (64 atoms, 45 k-points, bands at 4 k-points): 51 s on 16 vCPUs (Intel Xeon).", "Our DFT code, r²SCAN DFPT Γ-point phonons, permittivity and Born charges with their ground state (64 atoms, 12 k-points, further k-points of its own for the field's response): 6.8 min on 16 vCPUs (AMD EPYC).", "pydefect, finite-size charge corrections, 31 runs: 2 to 3 s each on 4 vCPUs, summing to 72 s.", "Its runs, timed or not, include those on the perfect crystal, and the semilocal search for the defect's structures."]}}